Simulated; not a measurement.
{"material": "amorphous SiO₂/largely crystalline HfO₂ with an oxide layer of 75% Ga and 25% Ba", "family": "dipole layers between amorphous silica and largely crystalline hafnia", "design": {"dopant": "Ga", "codopant": "Ba", "share": 25}, "added_cations_1e14_per_cm2": {"Ba": 1.81, "Ga": 5.44}, "method": "Learned potentials made this structure. NEP89 quenched the two films, and PET-MAD relaxed them, and then, with every mass set to 25 u, melted the middle of the stack at 5000 K, held it at 3200 K for 4.5 ps, cooled it to 1400 K in 9 ps and then to 100 K, and relaxed it. r²SCAN at 500 eV (PAW, Γ point, dipole correction) then relaxed it for up to 12 steps, towards 0.12 eV/Å. Atoms tagged 0 stayed where the potentials put them, and those tagged 2 moved as one body. The undoped stacks' and crystalline oxides' values were calculated beforehand in the DFT code, with the same PAW files. A threshold shift is the vacuum step of a blank, which is the same stack with a layer of HfO₂, less this stack's.", "check_against_measurements": "This method missed its check: for six elements, differences between mean shifts were 0.32 V off, where 0.25 was allowed and predicting no change gives 0.44. That supports a large change's direction, and not its size. The other quantities are unchecked. No measured shift was compared for Ba. No measured shift was compared for Ga.", "limits": "There is no silicon channel, gate metal or fixed charge, and the layer was put at the interface by hand. The potentials have no explicit long-range electrostatics. PET-MAD's energies favour large dipoles more than r²SCAN's do, so it probably exaggerates differences between layers. The slab's free faces can set its gap. The melt's height is fixed by an assumed volume for each oxide, which the added thickness mostly repeats.", "note": "This is one small glass. Its step scatters from glass to glass by 0.6 to 1.2 V, depending on the layer, so only the mean of many is a prediction. A state's shares are as the DFT code divides it among the atoms, and another division would give other shares.", "zero_of_the_shifts": "The blank only adds HfO₂ to HfO₂, which should shift nothing, yet its vacuum step lies 0.26 ± 0.05 V from that of the stack with no layer, for an unknown cause. So the zero of these shifts is unsure by about that much, and those from the blank were mostly more negative than the measured ones.", "threshold_shift_of_all_cells_V": {"mean": -0.39, "standard_error": 0.079, "cells": 128, "mean_from_the_stack_with_no_layer": -0.126}, "r2SCAN": {"vacuum_step_hafnia_less_silica_eV": -1.016, "slab_gap_eV": 3.865, "highest_filled_state_shares": {"O": 0.95, "Si": 0.0, "Hf": 0.01, "Ba": 0.0, "Ga": 0.04}, "lowest_empty_state_shares": {"O": 0.53, "Si": 0.02, "Hf": 0.18, "Ba": 0.01, "Ga": 0.25}, "threshold_shift_V": 0.282, "largest_force_left_eV_per_angstrom": 0.106, "dopants": {"Ba": {"effective_coordination_number": 5.88, "oxygen_bond_angstrom": 2.731, "share_of_its_oxygens_on_Si": 0.87, "share_of_its_oxygens_on_Hf": 0.2}, "Ga": {"effective_coordination_number": 4.21, "oxygen_bond_angstrom": 1.9, "share_of_its_oxygens_on_Si": 0.26, "share_of_its_oxygens_on_Hf": 0.61}}, "Si_O_Si_bridges": 42, "oxygens_on_one_Si": 12, "O_O_bonds": 0}, "structure_from_the_learned_potentials": {"cell_angstrom": [10.5, 10.5, 29.0], "elements": "O O Si O O O O O O O Si O O O Si Si O O Si Si O O Si Si O O Si O Si Si O Si Si Si Si Si O Si Si O Si O Si O O O O O Si O O O O O O Si O O O O O O O Si O O Si O O O O O O Hf Hf Hf O O O Hf O O O O O Hf O O O Hf Hf Hf O O O Hf O O O O O Hf O O O O O O O Hf O O O O Hf O Hf O O Hf Hf O O O Hf O O O O O Hf O Hf Hf Hf Hf O Hf O O O Hf O Hf O Ba O O O Ga O Ga Ba Ga O O Ga O O O O Ga Ga", "tags": "1010001011010010111101101000001110001111111110101111000010000010000101112211222121112211111212222121121221212212111112122111222222211112111222211111111111111111111", "positions_angstrom": [[8.144, 8.717, 10.104], [10.096, 2.97, 6.191], [1.332, 9.685, 11.418], [10.276, 7.886, 8.314], [8.275, 9.634, 7.671], [0.673, 5.413, 7.433], [8.435, 4.535, 10.552], [6.567, 9.819, 5.526], [1.192, 6.286, 9.888], [0.869, 0.591, 12.111], [7.968, 6.648, 6.54], [7.811, 4.466, 13.451], [10.433, 0.871, 7.736], [6.603, 4.826, 8.532], [6.9, 5.747, 12.996], [10.237, 1.318, 6.181], [3.965, 3.771, 13.692], [6.837, 1.883, 12.46], [6.998, 1.784, 10.867], [2.506, 5.661, 10.617], [8.426, 7.992, 5.684], [3.337, 2.606, 11.349], [5.808, 2.0, 16.371], [3.906, 7.888, 8.09], [3.549, 6.833, 11.036], [9.047, 0.356, 5.557], [1.273, 0.52, 8.567], [5.052, 3.951, 6.711], [8.095, 9.594, 6.058], [8.754, 8.41, 8.623], [6.232, 3.103, 10.33], [4.056, 8.38, 10.977], [3.115, 2.83, 9.733], [2.573, 0.771, 6.027], [4.541, 2.48, 7.161], [5.128, 10.182, 6.191], [5.667, 5.96, 14.009], [0.295, 2.042, 12.551], [7.029, 9.399, 11.095], [7.913, 7.034, 13.126], [6.84, 4.606, 10.169], [5.599, 8.595, 11.477], [2.809, 3.52, 12.63], [2.987, 4.464, 9.624], [2.169, 4.94, 12.046], [2.347, 10.496, 7.462], [6.448, 0.307, 10.444], [4.578, 6.407, 7.941], [9.356, 3.263, 10.14], [0.043, 3.048, 11.232], [6.335, 5.563, 11.398], [8.51, 1.88, 10.267], [7.896, 7.128, 8.109], [5.435, 1.147, 6.873], [3.135, 2.264, 6.365], [9.962, 4.317, 7.153], [7.694, 9.761, 12.497], [4.354, 2.448, 8.768], [2.32, 7.533, 7.851], [6.473, 6.124, 6.183], [8.878, 5.3, 6.43], [1.109, 0.936, 5.346], [4.077, 8.734, 9.424], [0.96, 6.769, 8.327], [9.624, 3.639, 8.6], [4.681, 8.892, 7.076], [5.628, 5.337, 7.334], [1.849, 1.941, 9.217], [3.78, 10.468, 5.267], [0.619, 8.403, 11.958], [1.56, 2.753, 13.313], [1.133, 9.975, 9.787], [5.731, 5.589, 21.722], [6.985, 2.087, 23.303], [8.415, 0.302, 18.411], [5.581, 1.842, 19.6], [8.454, 5.591, 21.909], [5.731, 2.088, 21.721], [5.693, 0.338, 23.678], [4.462, 4.94, 15.3], [5.692, 7.344, 23.678], [9.848, 5.833, 17.956], [4.575, 0.165, 20.094], [6.657, 1.623, 17.77], [0.439, 3.84, 23.67], [9.57, 7.34, 22.196], [7.336, 6.75, 16.727], [9.749, 7.377, 20.05], [4.998, 3.833, 20.004], [2.717, 0.547, 17.468], [5.88, 7.989, 16.393], [6.988, 9.086, 23.303], [9.757, 0.318, 20.008], [3.206, 2.09, 21.918], [5.734, 9.085, 21.72], [9.568, 3.84, 22.195], [0.439, 0.339, 23.671], [4.683, 8.852, 17.918], [8.455, 9.089, 21.91], [1.982, 8.975, 17.585], [4.433, 5.615, 18.343], [4.318, 7.342, 22.208], [6.354, 9.043, 14.852], [8.135, 7.338, 23.726], [2.88, 3.84, 23.73], [4.465, 7.451, 20.083], [5.692, 3.842, 23.678], [2.794, 4.401, 16.214], [8.133, 3.84, 23.722], [1.73, 9.088, 23.303], [9.868, 3.846, 20.059], [0.438, 7.339, 23.671], [1.875, 5.709, 18.007], [3.973, 2.012, 18.416], [3.234, 3.923, 18.161], [4.208, 6.895, 16.157], [0.532, 2.223, 19.504], [0.482, 5.584, 21.714], [6.929, 7.01, 19.523], [1.732, 5.587, 23.302], [6.987, 5.59, 23.303], [1.81, 7.452, 19.75], [7.081, 0.332, 19.886], [1.102, 0.446, 16.133], [9.569, 0.34, 22.197], [3.203, 9.092, 21.918], [2.879, 0.34, 23.733], [3.204, 5.591, 21.916], [0.478, 2.088, 21.716], [8.135, 0.338, 23.725], [4.32, 0.34, 22.209], [1.886, 3.848, 19.718], [8.488, 7.298, 18.254], [0.713, 9.125, 19.525], [5.861, 9.045, 19.614], [4.32, 3.842, 22.206], [0.698, 7.078, 15.672], [0.55, 5.596, 19.614], [5.35, 3.578, 16.48], [0.48, 9.085, 21.716], [8.452, 2.089, 21.909], [1.732, 2.089, 23.302], [2.878, 7.34, 23.731], [3.248, 7.33, 18.258], [9.392, 9.101, 15.041], [10.429, 6.376, 13.18], [9.815, 9.068, 17.937], [4.503, 0.98, 16.151], [7.243, 9.111, 17.969], [5.558, 5.738, 19.814], [0.018, 3.911, 15.762], [0.318, 8.899, 16.163], [5.026, 0.393, 13.516], [0.706, 5.436, 16.513], [3.035, 9.454, 11.695], [9.555, 2.021, 13.569], [7.849, 2.677, 13.771], [9.683, 1.792, 17.85], [6.842, 1.867, 15.123], [1.682, 2.393, 17.659], [1.74, 0.401, 19.317], [0.318, 2.221, 16.334], [7.986, 8.725, 13.979]]}, "structure_after_r2SCAN": {"cell_angstrom": [10.5, 10.5, 29.0], "elements": "O O Si O O O O O O O Si O O O Si Si O O Si Si O O Si Si O O Si O Si Si O Si Si Si Si Si O Si Si O Si O Si O O O O O Si O O O O O O Si O O O O O O O Si O O Si O O O O O O Hf Hf Hf O O O Hf O O O O O Hf O O O Hf Hf Hf O O O Hf O O O O O Hf O O O O O O O Hf O O O O Hf O Hf O O Hf Hf O O O Hf O O O O O Hf O Hf Hf Hf Hf O Hf O O O Hf O Hf O Ba O O O Ga O Ga Ba Ga O O Ga O O O O Ga Ga", "tags": "1010001011010010111101101000001110001111111110101111000010000010000101112211222121112211111212222121121221212212111112122111222222211112111222211111111111111111111", "positions_angstrom": [[8.111, 8.69, 10.08], [10.096, 2.97, 6.191], [1.262, 9.621, 11.391], [10.276, 7.886, 8.314], [8.275, 9.634, 7.671], [0.673, 5.413, 7.433], [8.393, 4.468, 10.562], [6.567, 9.819, 5.526], [1.174, 6.258, 9.883], [0.783, 0.511, 12.11], [7.968, 6.648, 6.54], [7.677, 4.472, 13.389], [10.433, 0.871, 7.736], [6.603, 4.826, 8.532], [6.741, 5.731, 12.925], [10.237, 1.318, 6.181], [3.984, 3.695, 13.575], [6.928, 1.847, 12.325], [6.999, 1.728, 10.741], [2.489, 5.626, 10.603], [8.426, 7.992, 5.684], [3.298, 2.541, 11.307], [5.492, 1.922, 16.082], [3.906, 7.888, 8.09], [3.525, 6.795, 11.027], [9.047, 0.356, 5.557], [1.273, 0.52, 8.567], [5.052, 3.951, 6.711], [8.095, 9.594, 6.058], [8.754, 8.41, 8.623], [6.212, 3.05, 10.252], [4.006, 8.347, 10.971], [3.098, 2.818, 9.704], [2.573, 0.771, 6.027], [4.541, 2.48, 7.161], [5.128, 10.182, 6.191], [5.476, 5.989, 13.887], [0.243, 1.958, 12.566], [6.967, 9.386, 11.019], [7.743, 7.022, 12.986], [6.801, 4.556, 10.145], [5.551, 8.585, 11.441], [2.771, 3.457, 12.589], [2.986, 4.45, 9.602], [2.12, 4.867, 12.002], [2.347, 10.496, 7.462], [6.38, 0.276, 10.332], [4.578, 6.407, 7.941], [9.315, 3.203, 10.108], [-0.065, 2.968, 11.27], [6.231, 5.516, 11.324], [8.488, 1.811, 10.093], [7.896, 7.128, 8.109], [5.435, 1.147, 6.873], [3.135, 2.264, 6.365], [9.962, 4.317, 7.153], [7.674, 9.795, 12.373], [4.354, 2.448, 8.768], [2.32, 7.533, 7.851], [6.473, 6.124, 6.183], [8.878, 5.3, 6.43], [1.109, 0.936, 5.346], [4.038, 8.728, 9.425], [0.96, 6.769, 8.327], [9.624, 3.639, 8.6], [4.681, 8.892, 7.076], [5.628, 5.337, 7.334], [1.821, 1.954, 9.19], [3.78, 10.468, 5.267], [0.526, 8.335, 11.874], [1.541, 2.659, 13.278], [1.116, 9.971, 9.772], [5.362, 5.422, 21.279], [6.617, 1.92, 22.86], [8.104, 0.134, 17.97], [5.238, 1.667, 19.201], [8.085, 5.424, 21.466], [5.362, 1.92, 21.278], [5.325, 0.171, 23.235], [4.265, 4.969, 15.192], [5.323, 7.177, 23.235], [9.535, 5.719, 17.498], [4.231, 0.0, 19.678], [6.35, 1.484, 17.432], [0.07, 3.672, 23.227], [9.201, 7.172, 21.753], [6.931, 6.622, 16.316], [9.379, 7.186, 19.632], [4.577, 3.708, 19.527], [2.42, 0.399, 17.049], [5.555, 7.963, 16.001], [6.619, 8.919, 22.86], [9.406, 0.201, 19.582], [2.837, 1.923, 21.474], [5.365, 8.917, 21.277], [9.199, 3.672, 21.752], [0.071, 0.172, 23.228], [4.316, 8.795, 17.542], [8.087, 8.921, 21.466], [1.63, 8.824, 17.13], [4.154, 5.493, 17.78], [3.949, 7.175, 21.765], [6.077, 9.062, 14.52], [7.766, 7.17, 23.283], [2.511, 3.672, 23.287], [4.111, 7.254, 19.632], [5.323, 3.674, 23.235], [2.465, 4.424, 15.76], [7.764, 3.672, 23.279], [1.362, 8.921, 22.86], [9.504, 3.677, 19.597], [0.069, 7.172, 23.228], [1.574, 5.553, 17.647], [3.614, 1.826, 18.056], [2.916, 3.75, 17.763], [3.806, 6.952, 15.778], [0.194, 2.072, 19.033], [0.113, 5.416, 21.271], [6.583, 6.866, 19.083], [1.363, 5.42, 22.859], [6.618, 5.422, 22.86], [1.453, 7.327, 19.317], [6.745, 0.139, 19.466], [0.889, 0.316, 15.669], [9.2, 0.173, 21.754], [2.834, 8.925, 21.474], [2.51, 0.173, 23.29], [2.835, 5.424, 21.473], [0.11, 1.92, 21.272], [7.766, 0.171, 23.282], [3.951, 0.173, 21.766], [1.54, 3.67, 19.296], [8.156, 7.144, 17.806], [0.359, 8.983, 19.137], [5.539, 8.901, 19.193], [3.951, 3.674, 21.763], [0.406, 6.963, 15.248], [0.176, 5.441, 19.171], [4.943, 3.442, 16.345], [0.112, 8.917, 21.272], [8.083, 1.921, 21.466], [1.364, 1.922, 22.859], [2.509, 7.172, 23.288], [2.912, 7.212, 17.826], [9.039, 9.145, 15.004], [10.191, 6.18, 12.816], [9.472, 8.906, 17.611], [4.236, 0.884, 15.765], [6.898, 8.966, 17.527], [5.21, 5.589, 19.341], [-0.295, 3.819, 15.4], [0.118, 8.776, 15.815], [4.854, 0.501, 13.209], [0.525, 5.298, 16.062], [2.956, 9.398, 11.677], [9.527, 1.947, 13.652], [7.779, 2.684, 13.702], [9.39, 1.59, 17.348], [6.576, 1.913, 14.884], [1.391, 2.275, 17.176], [1.386, 0.254, 18.862], [0.013, 2.067, 15.814], [7.78, 8.705, 13.821]]}, "run_times": ["melt and quench of 2 cells with the learned potential PET-MAD, 64 runs (163 atoms): 2,168 to 7,586 s each on 4 vCPUs (AMD EPYC, Intel Xeon).", "r²SCAN relaxation, 128 runs (163 atoms): 116 to 710 s each on 16 vCPUs (AMD EPYC, Intel Xeon).", "HSE06 single point, 4 runs (163 atoms): 454 to 679 s each on 16 vCPUs (AMD EPYC)."]}